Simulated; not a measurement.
{"formula": "Ni4Au2Si7", "space_group": "C2/m", "property": "surface energy and work function", "of": {"face": "(0 0 1)", "terminations": ["Si, with Au at 0.70 Å beneath it as cut", "Au, with Ni at 0.56 Å beneath it as cut"]}, "method": {"name": "r²SCAN on a slab", "program": "dft", "known_error": "In our r²SCAN tests, work functions were 0.2 eV too low on average and up to 0.7 (37 faces of 16 crystals), and five elements' mean surface energies within 21% of measurement; compounds' are untested."}, "notes": ["The slab has no spin, so any moment that Ni would take up at the face is left out.", "The surface stress is rough: in our test on one face of a metal, it went from 0.8 to 1.9 N/m with the mesh and the thickness.", "The cut breaks 16.7 Au–Si (2.53 to 2.99 Å), 8.3 Au–Au (3.05 Å), 8.3 Ni–Au (2.68 Å), 8.3 Ni–Si (2.29 Å), 4.2 Ni–Ni (2.62 Å) and 4.2 Si–Si (2.64 Å) bonds per nm², for the two new faces together.", "The slab's two sides differ, so its energy and stress are their means, and any pair of numbers is in the order of the terminations.", "The slab is bare and stoichiometric. A learned potential (PET-OMat) chose its cut and starting positions, from which r²SCAN relaxed it, with its middle held. A reconstruction may have been missed, and no other thickness was tried.", "The values leave out spin–orbit coupling."], "caution": "Some of these results are doubtful; see the notes after them.", "structure": {"cell": {"a": 12.775, "b": 3.757, "c": 7.938, "beta": 109.98}, "sites": [["Ni", "4i", 0.1552, 0, 0.588], ["Ni", "4i", 0.4943, 0, 0.8318], ["Au", "4i", 0.3066, 0, 0.9067], ["Si", "2a", 0, 0, 0], ["Si", "4i", 0.0051, 0, 0.3353], ["Si", "4i", 0.3345, 0, 0.5755], ["Si", "4i", 0.3468, 0, 0.2421]], "relaxed_in": "r²SCAN", "starting_structure": "a calculated one from the Materials Project", "slab": {"atoms": 52, "thickness_A": 14.9, "surface_cell": {"a": 6.66, "b": 7.51, "gamma": 106.4}}}, "values": {"mean_surface_energy_J_per_m2": 1.66, "work_function_eV": [4.89, 4.96], "mean_tensile_surface_stress_averaged_over_directions_N_per_m": 1.1, "outer_atoms_move_out_from_slab_middle_A": [{"Si": -0.29}, {"Au": -0.34}]}, "ground_state": {"method": "r²SCAN", "program": "dft", "energy_above_hull_meV_per_atom": 0, "magnetic_order": "none"}, "notes_on_the_results": {"notes": ["Relaxing moves Au atoms by up to 2.0 Å, so the values are of a face that has rearranged, and may no longer end as it was cut.", "Another cut of this face gives 1.62 J/m²."]}, "run_times": {"this_property": ["The learned potential PET-OMat, first guess at the structure, which DFT may not use (13 atoms): 8 s on 4 vCPUs (AMD EPYC).", "The learned potential PET-OMat, screening and relaxations of candidate slabs, 3 runs (at most 112 atoms): from 41 s (1 face) to 6.4 min (15 faces) on 16 vCPUs (Intel Xeon), summing to 9.3 min.", "r²SCAN relaxation in a fixed cell, 4 runs (cell with vacuum): from 32 s (26 atoms, 50 k-points, 5 steps) to 1.9 min (52 atoms, 30 k-points, 5 steps) on 16 vCPUs (AMD EPYC), summing to 5.2 min.", "r²SCAN single point, 8 runs: from 26 s (26 atoms, 105 k-points, cell with vacuum) to 2.6 min (52 atoms, 72 k-points, cell with vacuum) on 16 vCPUs (AMD EPYC), summing to 11 min.", "Together these used 6.8 vCPU-hours.", "These runs were for 4 cuts of its faces together."]}}